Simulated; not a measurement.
{"formula": "ZrAuAl", "space_group": "Pnma", "property": "Bader charges", "method": {"name": "r²SCAN, with Bader's analysis of the density", "program": "our DFT code", "known_error": "In our tests on over 100 crystals, our DFT code's and VASP's mean charges of an element differed by 0.01 e in the median, and by about 0.3 e at most, in perchlorates, where our DFT code's match a calculation with all the electrons."}, "notes": ["A Bader charge is not an oxidation state: in a salt it's usually smaller, and in an alloy it also counts how the atoms share the space.", "Our own script averages the atoms' charges, and gives any maximum of the density on a bond between two like atoms of a non-metal or metalloid to those atoms.", "Electrons between the atoms, as in an electride, count as an atom's unless the density has a maximum there.", "The values leave out spin–orbit coupling."], "caution": "The crystal's structure or ground state is in some doubt; see the notes after the results.", "structure": {"cell": {"a": 6.74, "b": 4.311, "c": 7.631}, "sites": [["Zr", "4c", 0.0057, 0.25, 0.2035], ["Au", "4c", 0.2894, 0.25, 0.9098], ["Al", "4c", 0.1905, 0.25, 0.5846]], "relaxed_in": "r²SCAN", "starting_structure": "a calculated one from the Alexandria database"}, "values": {"mean_charges_e": {"Zr": 1.57, "Au": -3.03, "Al": 1.46}, "mean_basin_volumes_Å3": {"Zr": 15.3, "Au": 31.2, "Al": 8.9}}, "ground_state": {"method": "r²SCAN", "program": "our DFT code", "energy_above_hull_meV_per_atom": 0, "magnetic_order": "ferromagnetic"}, "notes_on_the_results": {"notes": ["The remaining notes are on the crystal's structure and ground state.", "DFT often gives a metal weak moments that the real one lacks, so this one's may not be real."]}, "run_times": {"this_property": ["Our DFT code, r²SCAN single point with Bader charges (12 atoms, 384 k-points, spin-polarised): 53 s on 16 vCPUs (AMD EPYC)."]}}